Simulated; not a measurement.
{"formula": "Tb3ReO7", "space_group": "Amm2", "property": "altermagnetism and spin splitting", "method": {"name": "r²SCAN", "program": "our DFT code", "known_error": "Its classing of a given order agreed with a second analysis for all 137 antiferromagnets in our tests, so it is as sure as the calculated order and structure."}, "notes": ["These values belong to the calculated collinear order, which may well not be the real one, and another order would have others.", "The class leaves out the moments of the 4f electrons that are held in the core, and so holds only while those have no order of their own.", "The values leave out spin–orbit coupling.", "The remaining notes are on the crystal's structure and ground state.", "Tb is calculated as trivalent, with its 4f electrons held in the core, so their moment and levels are left out. Its PAW file is pslibrary's, regenerated with an added f projector that was set by agreement with VASP.", "Tb's filled 4f level can really lie above the anions' bands, and narrow the gap greatly.", "r²SCAN can choose the wrong magnetic order, or give one to a crystal that really has none."], "caution": "The crystal's structure or ground state is in some doubt; see the notes after the results.", "values": {"is_altermagnet_without_4f_moments": false, "largest_spin_moment_within_a_sphere_without_4f_moments_μB": 0.82, "best_other_order_less_best_altermagnet_meV_per_magnetic_atom": -58}, "structure": {"cell": {"a": 7.385, "b": 10.467, "c": 7.446}, "sites": [["Tb", "4c", 0.247, 0, 0], ["Tb", "4d", 0, 0.222, 0.3356], ["Tb", "4e", 0.5, 0.2264, 0.749], ["Re", "4c", 0.2517, 0, 0.5435], ["O", "2a", 0, 0, 0.4537], ["O", "2b", 0.5, 0, 0.6489], ["O", "4d", 0, 0.1349, 0.0639], ["O", "4e", 0.5, 0.1323, 0.0239], ["O", "8f", 0.2119, 0.1259, 0.7421], ["O", "8f", 0.2925, 0.135, 0.3796]], "relaxed_in": "r²SCAN", "starting_structure": "a measured one from the Crystallography Open Database"}, "ground_state": {"method": "r²SCAN", "program": "our DFT code", "energy_above_hull_meV_per_atom": 32, "magnetic_order_without_4f_moments": "antiferromagnetic"}, "notes_on_the_results": {"notes": ["In the calculated order, spins are parallel out to 3.67 Å, and opposed in all of the Re–Re pairs at 3.72 Å. The real crystal's pattern can be another.", "It isn't an altermagnet, since a translation takes one spin's atoms to the other's, which makes the two spins' bands the same at every k-point. Of the orders that were searched, the best altermagnet lies 58 meV per Re higher.", "The remaining notes are on the crystal's structure and ground state.", "The crystal's relaxation began in space group Cmcm with 22 atoms in the primitive cell, and didn't keep that symmetry.", "Against the structure on which the magnetic orders were first compared, the lowest one's relaxation strains the crystal by up to 2.5% and shifts atoms by up to 0.34 Å.", "Without a U, the gap in r²SCAN of a compound with moments on an open d shell can be several times too narrow.", "The ground state leaves out spin–orbit coupling, which is strong on Re, and can change or remove the moments, and with them the order and any gap."]}}